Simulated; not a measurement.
{"formula": "ErCd2", "space_group": "P6/mmm", "property": "orbital make-up of the electronic states", "method": {"name": "r²SCAN, with Löwdin's projections of the states", "program": "our DFT code", "known_error": "In our tests on 61 crystals, our DFT code and VASP agreed within 0.05 eV on a centre and 1 point on a share nine times in ten, but another choice of orbitals often changes a share by 10 to 60% of itself, and typically moves a centre by 0.1 eV, or by 0.3 for an early metal's d and 0.7 for a metal's p."}, "notes": ["Our DFT code projects the states on free atoms' orbitals, made orthogonal by Löwdin's method, and our own script averages over energy, so counts and shares are approximate.", "A shell's centre is the mean energy of the middle 80% of its filled states, over all its element's atoms, and its marks are the means around their 10% and 90% points. Its count includes its share of the bonds, so a formally empty shell has one too.", "In our tests against measurement (in arXiv:1505.05245 and arXiv:2007.11150), r²SCAN put the d states of Zn and Cd 1.6 to 3.2 eV too high.", "Energies are from the Fermi level, and states are counted down to −17 eV. A shell may have gaps between its marks, so its centre is a mean and needn't be a level. Weight in a distant band can pull a mark far out, and the centre too.", "Densities of states are of both spins, and are converged to about 5%, except beside narrow peaks and in dips. Those at the Fermi level are averaged over about 0.1 eV, so beside a steep edge they take in its tail.", "The rest of the states lies in shells that aren't named, such as most elements' outer s, or in no orbital, as between the atoms. Most metals' empty p shells aren't projected on, so their neighbours' counts and shares take in part of that weight.", "The d shell of Er is wide enough to take in part of the neighbours' states, so its weight in the filled states and at the Fermi level can be too high.", "The remaining notes are on the crystal's structure and ground state.", "Er is calculated as trivalent, with its 4f electrons held in the core, so their moment and levels are left out. Its PAW file is pslibrary's, regenerated with an added f projector that was set by agreement with VASP."], "values": {"filled_shells": {"Er 5d": {"electrons_per_atom": 2.6, "centre_eV": -1.8, "lower_mark_eV": -5.4, "upper_mark_eV": -0.2}, "Cd 4d": {"electrons_per_atom": 9.9, "centre_eV": -9.09, "lower_mark_eV": -9.6, "upper_mark_eV": -8.5}}, "states_at_the_fermi_level_per_eV_per_atom": 0.62, "mean_states_per_eV_per_atom_in_ranges_from_the_fermi_level": {"−1.5 to 0 eV": 0.57, "−0.3 to 0 eV": 0.58, "0 to 0.3 eV": 0.69, "0 to 1.5 eV": 0.49}, "shares_at_the_fermi_level_percent": {"Er 5d": 69, "Cd 4d": 2, "the rest": 29}, "states_at_the_fermi_level_per_eV_per_atom_of_its_element": {"Er 5d": 1.29, "Cd 4d": 0.016}}, "structure": {"cell": {"a": 4.88, "c": 3.426}, "sites": [["Er", "1a", 0, 0, 0], ["Cd", "2d", "1/3", "2/3", 0.5]], "relaxed_in": "r²SCAN", "starting_structure": "a calculated one from the Materials Project"}, "ground_state": {"method": "r²SCAN", "program": "our DFT code", "energy_above_hull_meV_per_atom": 0, "magnetic_order_without_4f_moments": "none"}, "notes_on_the_results": {"notes": ["Within 1.5 eV of the Fermi level the density of states, per eV and atom and averaged over about 0.1 eV, is highest (0.78) at +0.30 eV. It stays above half of that from −1.53 to +0.97 eV, which reaches beyond those 1.5 eV. Within 1.5 eV of the Fermi level it is lowest (0.25) at the upper end of that range."]}, "run_times": {"this_property": ["Our DFT code, r²SCAN single point with density of states (3 atoms, 810 k-points, 4,864-point k-mesh for the density of states): 13 s on 4 vCPUs (AMD EPYC)."]}}